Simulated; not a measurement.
{"formula": "I", "space_group": "Cmce", "property": "relaxed structure and ground state", "method": {"name": "r²SCANh", "program": "dft", "in_general": "The crystal is relaxed with density functional theory in a plane-wave PAW code, using r²SCANh, a hybrid of r²SCAN with a tenth of exact exchange, with spin. DFT starts from a learned potential's guess (PET-MAD or PET-OMat) where that lies near the starting structure, and from the starting structure too where the guess goes far. A few collinear magnetic orders are tried wherever a moment survives, and the relaxation keeps the starting symmetry unless such an order lowers it. All this is at 0 K, for perfectly ordered crystals, without zero-point energy, spin–orbit coupling, a Hubbard U or long-range dispersion forces. Here r²SCAN relaxes each crystal first and searches its magnetic orders. r²SCANh then relaxes it again on a coarser k-mesh, and its energy is corrected to the usual mesh by the change that r²SCAN shows between the two. That leaves an error of about 2 meV per atom in an insulator, and up to 20 in a metal. Where both functionals give a crystal no moments and a gap of over 0.15 eV, and r²SCAN shows that the coarser mesh displaces its structure, that is corrected in the same way.", "caveats": ["Spin–orbit coupling, which is left out, may narrow this gap. In our tests on 207 iodides, pooled over methods from PBE and r²SCAN to hybrids and G₀W₀, it took 0.2 eV off the gap in the median, and up to 0.5."]}, "values": {"volume_Å3_per_atom": 44.53, "density_g_per_cm3": 4.73, "formation_energy_eV_per_atom": -0.001, "band_gap_eV": 1.89, "least_direct_gap_eV": 1.95, "magnetic_order": "none"}, "structure": {"cell": {"a": 7.711, "b": 4.664, "c": 9.905}, "sites": [["I", "8f", 0, 0.151, 0.1186]], "relaxed_in": "r²SCANh", "starting_structure": "a measured one from the Crystallography Open Database", "before_relaxation": {"space_group": "Cmce", "cell": {"a": 7.255, "b": 4.795, "c": 9.78}, "sites": [["I", "8f", 0, 0.15, 0.117]]}}, "measured": ["Measured at an unlisted temperature: a = 7.255 Å, b = 4.795 Å and c = 9.780 Å (Harris et al., Journal of the American Chemical Society, 1928; COD 1010091). Cells that old were often given in kX units, and so may be 0.2% too short. The relaxed volume is 4.7% larger. In the measured cell, the relaxed fractional coordinates put every atom within 0.02 Å of its measured place."], "notes_on_the_results": {"notes": ["Relaxed I: space group Cmce, 4 atoms in the primitive cell, 44.53 Å³ per atom, 4.73 g/cm³", "Neighbours: I has 1 I at 2.74 Å.", "The strongest bonds, judged by their lengths, form separate I₂ groups, and the shortest contact between those is I–I at 3.50 Å.", "Formation energy: −0.001 eV per atom, from solid I₂ (space group Cmce).", "Magnetism: no moments.", "r²SCAN had relaxed the crystal to 44.22 Å³ per atom.", "Band gap (r²SCANh): 1.89 eV, indirect, from the zone-boundary point k = (0.5, 0.5, 0.5) to a point near k = (1, 0.06, 0). The least direct gap is 1.95 eV, at Γ. Spin–orbit coupling, which is left out, may narrow this gap. In our tests on 207 iodides, pooled over methods from PBE and r²SCAN to hybrids and G₀W₀, it took 0.2 eV off the gap in the median, and up to 0.5. On this structure r²SCAN's gap is 1.30 eV, from Γ to a point near k = (1, 0.06, 0), and its least direct gap is 1.36 eV. Here k is in the reciprocal axes of the conventional cell."]}, "run_times": {"this_calculation": ["r²SCAN single point, 5 runs (4 atoms): from 4 s (32 k-points) to 11 s (256 k-points) on 4 vCPUs, summing to 34 s.", "r²SCAN relaxation, 4 runs (4 atoms): from 24 s (75 k-points, 10 steps) to 1.8 min (216 k-points, 8 steps) on 4 vCPUs, summing to 4.1 min.", "r²SCANh relaxation (4 atoms, 32 k-points, 7 steps): 2.1 min on 16 vCPUs (AMD EPYC).", "r²SCANh single point (4 atoms, 32 k-points): 25 s on 16 vCPUs (Intel Xeon).", "r²SCAN single point with band energies, 2 runs (4 atoms, 75 k-points): 8 s (bands at 46 k-points) and 11 s (bands at 76 k-points) on 4 vCPUs (Intel Xeon).", "r²SCANh single point with band energies (4 atoms, 108 k-points, bands at 4 k-points): 31 s on 16 vCPUs (AMD EPYC).", "Together these used 69 vCPU-minutes."]}}